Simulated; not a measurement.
{"material": "amorphous SiO₂/largely crystalline HfO₂ with an oxide layer of 75% W and 25% Y", "family": "dipole layers between amorphous silica and largely crystalline hafnia", "design": {"dopant": "Y", "codopant": "W", "share": 75}, "added_cations_1e14_per_cm2": {"W": 5.44, "Y": 1.81}, "method": "Learned potentials made this structure. NEP89 quenched the two films, and PET-MAD relaxed them, and then, with every mass set to 25 u, melted the middle of the stack at 5000 K, held it at 3200 K for 4.5 ps, cooled it to 1400 K in 9 ps and then to 100 K, and relaxed it. r²SCAN at 500 eV (PAW, Γ point, dipole correction) then relaxed it for up to 12 steps, towards 0.12 eV/Å. Atoms tagged 0 stayed where the potentials put them, and those tagged 2 moved as one body. The undoped stacks' and crystalline oxides' values were calculated beforehand in the DFT code, with the same PAW files. A threshold shift is the vacuum step of a blank, which is the same stack with a layer of HfO₂, less this stack's.", "check_against_measurements": "This method missed its check: for six elements, differences between mean shifts were 0.32 V off, where 0.25 was allowed and predicting no change gives 0.44. That supports a large change's direction, and not its size. The other quantities are unchecked. No measured shift was compared for W. Measured with Y alone, in other stacks: −0.14 V for 0.1 nm of its oxide, and −0.22 V for 0.7 nm (Zheng et al., IEEE Transactions on Electron Devices, 2022).", "limits": "There is no silicon channel, gate metal or fixed charge, and the layer was put at the interface by hand. The potentials have no explicit long-range electrostatics. PET-MAD's energies favour large dipoles more than r²SCAN's do, so it probably exaggerates differences between layers. The slab's free faces can set its gap. The melt's height is fixed by an assumed volume for each oxide, which the added thickness mostly repeats.", "note": "This is one small glass. Its step scatters from glass to glass by 0.6 to 1.2 V, depending on the layer, so only the mean of many is a prediction. A state's shares are as the DFT code divides it among the atoms, and another division would give other shares.", "zero_of_the_shifts": "The blank only adds HfO₂ to HfO₂, which should shift nothing, yet its vacuum step lies 0.26 ± 0.05 V from that of the stack with no layer, for an unknown cause. So the zero of these shifts is unsure by about that much, and those from the blank were mostly more negative than the measured ones. This layer's mean shift is negative from the blank and positive from the stack with no layer, so the calculation doesn't show which way it moves a threshold.", "threshold_shift_of_all_cells_V": {"mean": -0.235, "standard_error": 0.076, "cells": 127, "mean_from_the_stack_with_no_layer": 0.027}, "r2SCAN": {"vacuum_step_hafnia_less_silica_eV": -0.238, "slab_gap_eV": 2.505, "highest_filled_state_shares": {"O": 0.95, "Si": 0.0, "Hf": 0.05, "Y": 0.0, "W": 0.0}, "lowest_empty_state_shares": {"O": 0.4, "Si": 0.0, "Hf": 0.05, "Y": 0.0, "W": 0.54}, "threshold_shift_V": -1.151, "largest_force_left_eV_per_angstrom": 0.088, "dopants": {"W": {"effective_coordination_number": 4.37, "oxygen_bond_angstrom": 1.822, "share_of_its_oxygens_on_Si": 0.04, "share_of_its_oxygens_on_Hf": 0.78}, "Y": {"effective_coordination_number": 4.85, "oxygen_bond_angstrom": 2.24, "share_of_its_oxygens_on_Si": 0.12, "share_of_its_oxygens_on_Hf": 0.62}}, "Si_O_Si_bridges": 46, "oxygens_on_one_Si": 4, "O_O_bonds": 0}, "structure_from_the_learned_potentials": {"cell_angstrom": [10.5, 10.5, 30.0], "elements": "O O O Si O O Si Si O O O O O O Si O O Si Si O O O Si O O Si Si Si Si O O O Si Si O O O O O O O O O Si O Si O O O O O O Si Si Si O Si O Si O Si O O Si O Si Si O O O O O O O Hf O O O Hf O O O Hf O O O O Hf Hf Hf O Hf Hf Hf O Hf Hf O Hf O Hf Hf O O O Hf Hf O O O O O Hf O O O Hf O O O Hf Hf O Hf O Hf Hf O O O O O O O O O Hf O O O O O O O Y O O O O O Y O O O W O O O O O O O O O O O O W W W O W W", "tags": "00101011101100111000011000001111010101111000110011001100011111110000110021212221121112122211212111211121221221111212221222212111111222112222121211111111111111111111111111111", "positions_angstrom": [[1.993, 1.491, 8.672], [4.124, 2.274, 7.275], [0.177, 1.406, 10.811], [9.264, 4.665, 5.751], [5.881, 6.707, 10.3], [5.684, 2.677, 5.244], [6.133, 10.142, 8.612], [3.834, 3.564, 11.031], [8.28, 0.796, 10.408], [8.797, 4.752, 7.305], [6.74, 8.2, 12.14], [1.172, 5.726, 9.456], [2.145, 7.383, 7.735], [10.11, 0.345, 8.427], [6.36, 5.286, 10.7], [9.329, 7.582, 12.066], [3.648, 3.52, 9.442], [0.971, 0.713, 7.664], [4.201, 2.12, 5.669], [4.209, 0.537, 5.307], [8.827, 8.846, 5.76], [4.067, 1.974, 11.504], [9.543, 1.415, 9.583], [0.707, 1.694, 6.382], [6.186, 9.282, 5.74], [2.077, 8.446, 6.502], [9.853, 7.606, 6.07], [4.667, 9.713, 6.128], [5.275, 0.851, 11.079], [0.595, 9.506, 12.05], [7.689, 5.552, 11.852], [6.974, 4.535, 9.396], [0.854, 7.152, 8.7], [8.99, 4.409, 12.265], [7.365, 2.613, 7.374], [5.223, 4.342, 11.389], [4.688, 10.034, 7.716], [4.721, 9.895, 11.445], [1.3, 6.754, 11.856], [0.463, 8.179, 9.897], [1.156, 1.144, 13.354], [10.065, 7.369, 7.696], [2.804, 2.816, 5.096], [7.881, 3.848, 8.292], [5.783, 0.992, 9.539], [8.011, 1.42, 11.894], [1.689, 9.894, 7.107], [1.978, 3.761, 7.373], [10.277, 4.646, 11.326], [4.17, 7.527, 11.773], [3.549, 8.567, 5.827], [7.71, 10.076, 7.764], [0.168, 0.573, 12.226], [1.227, 5.329, 11.035], [2.926, 2.761, 8.242], [8.186, 3.61, 5.078], [1.425, 3.113, 5.988], [6.121, 8.923, 9.637], [7.871, 7.211, 12.674], [8.84, 1.707, 18.735], [5.483, 8.25, 11.031], [8.245, 3.031, 11.937], [6.448, 1.19, 12.186], [0.288, 8.023, 11.5], [9.304, 6.249, 5.334], [7.235, 2.443, 5.752], [7.643, 9.903, 6.153], [7.726, 0.898, 5.461], [9.09, 2.906, 9.101], [2.476, 4.362, 11.524], [0.268, 4.088, 5.417], [0.856, 7.983, 5.519], [8.272, 4.883, 24.87], [9.527, 8.312, 21.319], [1.728, 3.13, 24.494], [7.805, 6.938, 14.223], [8.27, 1.384, 24.866], [0.256, 10.132, 23.109], [9.643, 8.381, 23.395], [0.728, 3.181, 19.545], [4.15, 4.996, 21.193], [0.254, 3.133, 23.107], [2.785, 10.244, 17.38], [6.675, 1.07, 20.667], [8.991, 7.0, 19.372], [2.979, 10.138, 22.911], [3.811, 3.268, 19.35], [1.729, 10.131, 24.496], [1.729, 6.63, 24.49], [6.979, 6.631, 24.498], [1.042, 3.51, 15.616], [9.611, 4.541, 15.759], [4.395, 8.383, 23.392], [3.037, 10.154, 20.803], [3.023, 8.383, 24.862], [8.046, 10.243, 20.71], [4.941, 5.025, 19.139], [1.533, 7.885, 14.068], [6.976, 3.131, 24.495], [1.686, 1.246, 20.831], [5.294, 1.783, 19.51], [10.387, 5.016, 19.574], [0.58, 1.382, 24.922], [5.701, 5.911, 17.319], [3.023, 4.881, 24.86], [9.642, 1.381, 23.395], [0.147, 1.22, 19.466], [5.832, 8.385, 24.922], [5.505, 3.13, 23.104], [9.723, 9.717, 19.243], [10.444, 6.456, 16.065], [1.018, 0.898, 17.64], [2.481, 3.178, 20.846], [2.981, 6.633, 22.906], [5.183, 6.583, 14.668], [5.507, 6.633, 23.108], [4.39, 1.381, 23.395], [0.582, 4.884, 24.92], [6.584, 5.85, 20.22], [8.23, 10.132, 22.911], [6.978, 10.132, 24.494], [9.641, 4.882, 23.395], [8.273, 8.381, 24.868], [7.847, 2.865, 17.663], [0.582, 8.379, 24.921], [2.882, 6.669, 20.814], [3.593, 7.404, 13.61], [4.137, 1.417, 21.273], [4.777, 9.822, 16.715], [1.726, 9.484, 19.206], [9.336, 4.419, 17.906], [8.229, 6.632, 22.912], [0.257, 6.631, 23.1], [5.831, 4.881, 24.919], [6.229, 1.391, 17.633], [3.708, 6.531, 19.063], [4.394, 4.881, 23.39], [5.829, 1.381, 24.921], [2.976, 3.127, 22.907], [3.022, 1.383, 24.87], [6.391, 3.524, 18.92], [8.227, 3.135, 22.91], [9.527, 1.015, 21.216], [5.509, 10.132, 23.102], [0.221, 1.192, 15.614], [9.423, 4.629, 13.765], [0.922, 6.81, 19.096], [2.075, 8.375, 16.778], [3.883, 9.183, 14.108], [1.485, 8.314, 21.257], [3.324, 0.662, 13.692], [9.015, 2.629, 15.946], [2.737, 5.575, 14.487], [3.651, 4.202, 16.818], [2.806, 4.007, 15.32], [4.044, 8.418, 21.238], [10.232, 9.426, 15.558], [7.119, 9.654, 18.771], [7.628, 4.983, 15.94], [7.086, 8.33, 21.095], [7.743, 0.076, 15.975], [9.136, 0.726, 12.856], [1.56, 5.05, 20.883], [2.471, 0.669, 15.648], [9.24, 5.208, 21.181], [6.958, 8.101, 16.511], [3.687, 2.862, 14.285], [0.281, 8.34, 19.88], [7.932, 6.775, 20.862], [0.757, 8.004, 15.637], [3.91, 0.322, 18.991], [6.554, 10.039, 17.122], [6.539, 6.501, 15.855]]}, "structure_after_r2SCAN": {"cell_angstrom": [10.5, 10.5, 30.0], "elements": "O O O Si O O Si Si O O O O O O Si O O Si Si O O O Si O O Si Si Si Si O O O Si Si O O O O O O O O O Si O Si O O O O O O Si Si Si O Si O Si O Si O O Si O Si Si O O O O O O O Hf O O O Hf O O O Hf O O O O Hf Hf Hf O Hf Hf Hf O Hf Hf O Hf O Hf Hf O O O Hf Hf O O O O O Hf O O O Hf O O O Hf Hf O Hf O Hf Hf O O O O O O O O O Hf O O O O O O O Y O O O O O Y O O O W O O O O O O O O O O O O W W W O W W", "tags": "00101011101100111000011000001111010101111000110011001100011111110000110021212221121112122211212111211121221221111212221222212111111222112222121211111111111111111111111111111", "positions_angstrom": [[1.993, 1.491, 8.672], [4.124, 2.274, 7.275], [0.144, 1.427, 10.804], [9.264, 4.665, 5.751], [5.793, 6.702, 10.26], [5.684, 2.677, 5.244], [6.141, 10.145, 8.6], [3.792, 3.589, 11.017], [8.245, 0.83, 10.374], [8.797, 4.752, 7.305], [6.657, 8.212, 12.104], [1.137, 5.728, 9.45], [2.145, 7.383, 7.735], [10.11, 0.345, 8.427], [6.315, 5.301, 10.674], [9.251, 7.641, 11.921], [3.63, 3.559, 9.423], [0.971, 0.713, 7.664], [4.201, 2.12, 5.669], [4.209, 0.537, 5.307], [8.827, 8.846, 5.76], [4.02, 1.982, 11.434], [9.53, 1.425, 9.572], [0.707, 1.694, 6.382], [6.186, 9.282, 5.74], [2.077, 8.446, 6.502], [9.853, 7.606, 6.07], [4.667, 9.713, 6.128], [5.233, 0.867, 11.017], [0.531, 9.539, 12.024], [7.634, 5.593, 11.818], [6.962, 4.537, 9.387], [0.854, 7.152, 8.7], [8.93, 4.452, 12.232], [7.365, 2.613, 7.374], [5.192, 4.347, 11.374], [4.688, 10.034, 7.716], [4.698, 9.9, 11.318], [1.2, 6.757, 11.858], [0.507, 8.214, 9.87], [1.077, 1.203, 13.34], [10.065, 7.369, 7.696], [2.804, 2.816, 5.096], [7.881, 3.848, 8.292], [5.784, 1.009, 9.491], [7.955, 1.451, 11.86], [1.689, 9.894, 7.107], [1.978, 3.761, 7.373], [10.219, 4.631, 11.281], [4.091, 7.587, 11.709], [3.549, 8.567, 5.827], [7.71, 10.076, 7.764], [0.105, 0.598, 12.221], [1.165, 5.337, 11.033], [2.926, 2.761, 8.242], [8.186, 3.61, 5.078], [1.425, 3.113, 5.988], [6.149, 8.905, 9.59], [7.838, 7.276, 12.616], [8.764, 2.076, 18.678], [5.432, 8.272, 10.969], [8.186, 3.064, 11.933], [6.39, 1.214, 12.133], [0.249, 8.056, 11.46], [9.304, 6.249, 5.334], [7.235, 2.443, 5.752], [7.643, 9.903, 6.153], [7.726, 0.898, 5.461], [9.093, 2.92, 9.088], [2.421, 4.37, 11.5], [0.268, 4.088, 5.417], [0.856, 7.983, 5.519], [8.217, 5.32, 24.785], [9.453, 8.765, 21.224], [1.673, 3.568, 24.409], [7.844, 7.077, 14.177], [8.215, 1.821, 24.78], [0.201, 10.569, 23.023], [9.588, 8.818, 23.31], [0.734, 3.604, 19.439], [4.136, 5.44, 21.126], [0.199, 3.57, 23.022], [2.785, 10.537, 17.347], [6.609, 1.397, 20.554], [9.002, 7.421, 19.291], [2.924, 10.576, 22.826], [3.78, 3.688, 19.276], [1.674, 10.569, 24.411], [1.674, 7.067, 24.404], [6.924, 7.068, 24.412], [1.016, 3.744, 15.52], [9.608, 4.807, 15.706], [4.34, 8.82, 23.307], [3.014, 10.571, 20.724], [2.968, 8.821, 24.777], [8.034, 10.642, 20.613], [4.943, 5.417, 19.145], [1.561, 8.086, 14.015], [6.92, 3.568, 24.409], [1.641, 1.634, 20.726], [5.258, 2.176, 19.412], [10.373, 5.432, 19.496], [0.525, 1.82, 24.837], [5.681, 6.236, 17.28], [2.968, 5.318, 24.775], [9.587, 1.819, 23.31], [0.094, 1.688, 19.39], [5.776, 8.822, 24.837], [5.45, 3.568, 23.019], [9.793, 10.131, 19.145], [10.502, 6.685, 16.025], [0.997, 1.189, 17.611], [2.448, 3.569, 20.768], [2.926, 7.07, 22.821], [5.204, 6.795, 14.618], [5.452, 7.07, 23.023], [4.335, 1.818, 23.309], [0.527, 5.321, 24.835], [6.608, 6.23, 20.172], [8.175, 10.569, 22.826], [6.923, 10.569, 24.409], [9.586, 5.319, 23.31], [8.218, 8.819, 24.783], [7.791, 3.229, 17.573], [0.527, 8.816, 24.836], [2.84, 7.086, 20.714], [3.611, 7.588, 13.574], [4.088, 1.86, 21.175], [4.785, 10.137, 16.649], [1.809, 9.746, 19.125], [9.336, 4.755, 17.841], [8.174, 7.069, 22.827], [0.202, 7.068, 23.015], [5.776, 5.319, 24.834], [6.233, 1.712, 17.545], [3.675, 6.878, 18.963], [4.339, 5.318, 23.305], [5.774, 1.818, 24.836], [2.921, 3.564, 22.822], [2.966, 1.82, 24.785], [6.349, 3.889, 18.838], [8.172, 3.572, 22.825], [9.48, 1.443, 21.123], [5.454, 10.57, 23.016], [0.166, 1.426, 15.608], [9.366, 4.756, 13.709], [0.932, 7.196, 19.011], [2.153, 8.634, 16.702], [3.903, 9.385, 14.019], [1.396, 8.692, 21.217], [3.268, 0.844, 13.681], [9.015, 2.902, 15.912], [2.738, 5.779, 14.388], [3.691, 4.316, 16.617], [2.784, 4.18, 15.16], [3.983, 8.835, 21.146], [10.274, 9.643, 15.528], [7.209, 10.005, 18.645], [7.599, 5.205, 15.946], [7.018, 8.733, 20.98], [7.719, 0.382, 15.824], [9.063, 0.738, 12.818], [1.534, 5.449, 20.811], [2.46, 0.981, 15.625], [9.227, 5.632, 21.098], [6.962, 8.393, 16.406], [3.626, 3.066, 14.049], [0.258, 8.721, 19.798], [7.925, 7.213, 20.798], [0.818, 8.234, 15.6], [3.889, 0.724, 18.899], [6.57, 10.364, 17.021], [6.545, 6.764, 15.82]]}, "run_times": ["melt and quench of 2 cells with the learned potential PET-MAD, 64 runs (173 atoms): 2,105 to 6,368 s each on 4 vCPUs (AMD EPYC, Intel Xeon).", "r²SCAN relaxation, 128 runs (173 atoms): 142 to 796 s each on 16 vCPUs (AMD EPYC, Intel Xeon).", "HSE06 single point, 4 runs (173 atoms): 520 to 941 s each on 16 vCPUs (AMD EPYC, Intel Xeon)."]}